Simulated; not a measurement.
{"formula": "(NO2)AsF6", "space_group": "C2/m", "property": "Bader charges", "method": {"name": "r²SCAN+rVV10, with Bader's analysis of the density", "program": "our DFT code", "known_error": "In our tests on over 100 crystals, our DFT code's and VASP's mean charges of an element differed by 0.01 e in the median, and by about 0.3 e at most, in perchlorates, where our DFT code's match a calculation with all the electrons."}, "notes": ["A Bader charge is not an oxidation state: in a salt it's usually smaller, and in an alloy it also counts how the atoms share the space.", "Our own script averages the atoms' charges, and gives any maximum of the density on a bond between two like atoms of a non-metal or metalloid to those atoms.", "The remaining notes are on the crystal's structure and ground state.", "In a crystal of molecules, the gap in r²SCAN+rVV10 was typically 35 to 45% narrower than by G₀W₀ in our tests."], "caution": "The crystal's structure or ground state is in some doubt; see the notes after the results.", "values": {"mean_charges_e": {"As": 3.27, "N": 1.05, "O": -0.07, "F": -0.7}, "mean_basin_volumes_Å3": {"As": 5.0, "N": 6.4, "O": 12.3, "F": 14.0}}, "structure": {"cell": {"a": 6.436, "b": 7.062, "c": 5.337, "beta": 98.92}, "sites": [["As", "2a", 0, 0, 0], ["N", "2d", 0, 0.5, 0.5], ["O", "4i", 0.3421, 0, 0.5614], ["F", "4i", 0.2733, 0, 0.0439], ["F", "8j", -0.005, 0.1729, 0.7668]], "relaxed_in": "r²SCAN+rVV10", "starting_structure": "a calculated one from the Materials Project"}, "ground_state": {"method": "r²SCAN+rVV10", "program": "our DFT code", "energy_above_hull_meV_per_atom": 0, "magnetic_order": "none"}, "notes_on_the_results": {"notes": ["The remaining notes are on the crystal's structure and ground state.", "The crystal's relaxation moved far from the starting structure."]}, "run_times": {"this_property": ["Our DFT code, r²SCAN+rVV10 single point with Bader charges (10 atoms, 360 k-points): 7 s on 16 vCPUs (AMD EPYC)."]}}